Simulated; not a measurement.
{"formula": "SrPtAs2", "space_group": "P2/m", "property": "orbital make-up of the electronic states", "method": {"name": "r²SCAN, with Löwdin's projections of the states", "program": "our DFT code", "known_error": "In our tests on 61 crystals, our DFT code and VASP agreed within 0.05 eV on a centre and 1 point on a share nine times in ten, but another choice of orbitals often changes a share by 10 to 60% of itself, and typically moves a centre by 0.1 eV, or by 0.3 for an early metal's d and 0.7 for a metal's p."}, "notes": ["Our DFT code projects the states on free atoms' orbitals, made orthogonal by Löwdin's method, and our own script averages over energy, so counts and shares are approximate.", "A shell's centre is the mean energy of the middle 80% of its filled states, over all its element's atoms, and its marks are the means around their 10% and 90% points. Its count includes its share of the bonds, so a formally empty shell has one too.", "Energies are from the Fermi level, and states are counted down to −12 eV, or −17 for As 4s and As 4p. A shell may have gaps between its marks, so its centre is a mean and needn't be a level. Weight in a distant band can pull a mark far out, and the centre too.", "Densities of states are of both spins, and are converged to about 5%, except beside narrow peaks and in dips. Those at the Fermi level are averaged over about 0.1 eV, so beside a steep edge they take in its tail.", "The rest of the states lies in shells that aren't named, such as most elements' outer s, or in no orbital, as between the atoms. Most metals' empty p shells aren't projected on, so their neighbours' counts and shares take in part of that weight.", "The empty d shell of Sr is projected on for the shares, and not for the counts.", "The d shell of Sr is wide enough to take in part of the neighbours' states, so its weight at the Fermi level can be too high.", "These states are calculated without spin–orbit coupling, which would split Pt 5d."], "values": {"filled_shells": {"Pt 5d": {"electrons_per_atom": 9.0, "centre_eV": -3.79, "lower_mark_eV": -5.6, "upper_mark_eV": -2.3}, "As 4s": {"electrons_per_atom": 1.7, "centre_eV": -11.4, "lower_mark_eV": -13.2, "upper_mark_eV": -6.2}, "As 4p": {"electrons_per_atom": 3.8, "centre_eV": -3.6, "lower_mark_eV": -6.7, "upper_mark_eV": -1.2}}, "states_at_the_fermi_level_per_eV_per_atom": 0.11, "mean_states_per_eV_per_atom_in_ranges_from_the_fermi_level": {"−1.5 to 0 eV": 0.3, "−0.3 to 0 eV": 0.086, "0 to 0.3 eV": 0.12, "0 to 1.5 eV": 0.27}, "shares_at_the_fermi_level_percent": {"As 4p": 44, "Sr 4d": 22, "Pt 5d": 12, "As 4s": 7, "the rest": 14}, "states_at_the_fermi_level_per_eV_per_atom_of_its_element": {"Sr 4d": 0.095, "Pt 5d": 0.051, "As 4s": 0.015, "As 4p": 0.093}}, "structure": {"cell": {"a": 4.805, "b": 4.03, "c": 4.965, "beta": 100.33}, "sites": [["Sr", "1a", 0, 0, 0], ["Pt", "1g", 0.5, 0, 0.5], ["As", "2n", 0.2501, 0.5, 0.6357]], "relaxed_in": "r²SCAN", "starting_structure": "a calculated one from the Alexandria database"}, "ground_state": {"method": "r²SCAN", "program": "our DFT code", "energy_above_hull_meV_per_atom": 46, "magnetic_order": "none"}, "notes_on_the_results": {"notes": ["Within 1.5 eV of the Fermi level the density of states, per eV and atom and averaged over about 0.1 eV, is highest (0.57) at the lower end of that range. Within 1.5 eV of the Fermi level it is lowest (0.082) at −0.25 eV."]}, "run_times": {"this_property": ["Our DFT code, r²SCAN single point with density of states, 2 runs (4 atoms, 504 k-points, 3,136-point k-mesh for the density of states): 16 to 31 s each on 16 vCPUs.", "Of these, the runs added for the analysis of the shells (methods run: r²SCAN) used 8.3 vCPU-minutes.", "Of these, the runs added for the analysis of the Fermi level (methods run: r²SCAN) used 4.3 vCPU-minutes.", "A calculation may also rest on runs that weren't added for it."]}}